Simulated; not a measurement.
{"formula": "MgZn3O4", "space_group": "Pmn2_1", "property": "pair of antisites", "of": {"defect": "Mg and Zn on each other's sites", "charge": 0}, "method": {"name": "r²SCAN supercell, relaxed in a fixed cell", "program": "dft", "known_error": "It wasn't checked against measurement; in our tests larger cells changed it by up to 0.52 eV, and may change it by more where the two atoms aren't neighbours or leave their sites."}, "notes": ["Two nearby atoms of unlike elements, from among Mg and Zn, were exchanged in a supercell of 64 atoms that repeats every 10.0 Å, and all atoms were relaxed in the fixed cell.", "Only the neutral defect was calculated, though in a crystal with a gap a charged one may cost less.", "An element's sites are numbered in the order in which the structure lists them.", "The remaining notes are on the crystal's structure and ground state.", "The gap of an oxide of Zn, Cd, In or tetravalent Sn in r²SCAN is often half the real one."], "structure": {"cell": {"a": 6.486, "b": 5.617, "c": 5.187}, "sites": [["Mg", "2a", 0, 0.1659, 0], ["Zn", "2a", 0, 0.8307, 0.4997], ["Zn", "4b", 0.2499, 0.3342, 0.5], ["O", "2a", 0, 0.1657, 0.6195], ["O", "2a", 0, 0.8339, 0.1175], ["O", "4b", 0.2487, 0.3326, 0.1178]], "relaxed_in": "r²SCAN", "starting_structure": "a calculated one from the Alexandria database"}, "values": {"energy_to_exchange_two_nearby_atoms_eV": 0.02}, "ground_state": {"method": "r²SCAN", "program": "dft", "energy_above_hull_meV_per_atom": 24, "magnetic_order": "none"}, "notes_on_the_results": {"notes": ["The cheapest pair is Mg–Zn2 (3.24 Å), whose exchange takes 0.02 eV.", "The mean distance to the atoms that were nearest to each site goes from 1.97 to 1.97 Å with Zn on Mg's site (4 O) and from 1.98 to 1.97 Å with Mg on Zn2's site (4 O).", "The crystal's gap in r²SCAN is 1.95 eV, and the swap leaves no level deep in it, and no free electrons or holes.", "A learned potential (PET-OMat) gave DFT its first guesses, and found no other low minimum by pushing the atoms around this pair, leaving aside any in which it goes back. Also relaxed: Mg–Zn1 (3.24 Å), at the same energy; Mg–Zn1 (3.20 Å), at the same energy; Mg–Zn2 (3.20 Å), at the same energy."]}, "run_times": {"this_property": ["The learned potential PET-OMat, relaxations of a supercell with an antisite pair (64 atoms, 4 defect positions): 31 s on 16 vCPUs (AMD EPYC).", "r²SCAN relaxation in a fixed cell, 5 runs (64 atoms, 2×2×2 k-mesh, 4 steps): 19 to 20 s each on 16 vCPUs (AMD EPYC), summing to 96 s.", "r²SCAN single point, 12 runs (64 atoms): from 20 s (2×2×2 k-mesh, spin-polarised) to 38 s (3×3×3 k-mesh) on 16 vCPUs (AMD EPYC), summing to 5.7 min.", "r²SCAN single point, 2 runs (16 atoms): 9 s (32 k-points) and 18 s (108 k-points) on 4 vCPUs (AMD EPYC).", "Together these used 2.1 vCPU-hours.", "Its runs, timed or not, include those on the perfect crystal."]}}